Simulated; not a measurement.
{"formula": "MgFeO(PO4)", "space_group": "Cc", "property": "effective masses", "method": {"name": "r²SCAN+U without spin–orbit coupling or phonons, as the bare bands' conductivity masses, averaged over each edge's carriers at 300 K", "program": "The DFT code and BoltzTraP2 26.3.1"}, "notes": ["A carrier's mass is the harmonic mean over directions.", "The distance to the next band is the least at one k-point, among the states within 0.1 eV of the edge.", "The moments are held in their order, which a real crystal may have lost at 300 K. Another order, even of nearly the same energy, can halve or double a heavy mass.", "Values are capped at 50 mₑ. A heavier mass is only rough, and the interpolation's noise can make it far too light.", "These masses can depend strongly on the U, and with the same U two codes differed by a quarter in one of our tests. Real carriers in such a crystal may hop as small polarons, which are left out.", "The remaining notes are on the crystal's structure and ground state.", "In our tests on oxides, the gap in r²SCAN with a U missed measured ones by 0.5 eV on average, and was about as often too wide as too narrow.", "r²SCAN+U can choose the wrong magnetic order, or give one to a crystal that really has none."], "caution": "Some of these results are doubtful; see the notes after them.", "values": {"electron_mass_mₑ": "over 50", "electron_masses_by_direction_mₑ": {"at 6° from [101]": "over 50", "along b": "over 50", "at 6° from [10−1]": "over 50"}, "electron_density_of_states_mass_mₑ": 40, "effective_density_of_conduction_states_at_300_K_per_cm3": 6.4e+21, "distance_to_the_next_conduction_band_of_its_spin_eV": 0.0, "hole_mass_mₑ": 2.5, "hole_masses_by_direction_mₑ": {"along c": 0.88, "normal to the bc plane": 33, "along b": "over 50"}, "hole_density_of_states_mass_mₑ": 7.7, "effective_density_of_valence_states_at_300_K_per_cm3": 5.4e+20, "distance_to_the_next_valence_band_of_its_spin_eV": 0.0}, "structure": {"cell": {"a": 6.859, "b": 8.124, "c": 6.893, "beta": 113.28}, "sites": [["Mg", "4a", 0, 0.1796, 0], ["Fe", "4a", 0.0698, 0.4864, 0.8047], ["P", "4a", 0.0883, 0.1493, 0.5615], ["O", "4a", 0.0236, 0.2422, 0.7218], ["O", "4a", 0.0738, 0.411, 0.0643], ["O", "4a", 0.1851, 0.2727, 0.4552], ["O", "4a", 0.2375, 0.0049, 0.672], ["O", "4a", 0.3972, 0.4419, 0.8966]], "relaxed_in": "r²SCAN+U (U = 2.5 eV on Fe)", "starting_structure": "a calculated one from the Alexandria database"}, "ground_state": {"method": "r²SCAN+U", "program": "dft", "energy_above_hull_meV_per_atom": 67, "magnetic_order": "antiferromagnetic"}, "notes_on_the_results": {"notes": ["Electrons: 140 mₑ at 6° from [101], 460 along b and 850 at 6° from [10−1], with a harmonic mean of 280. Their density-of-states mass, with all bands and valleys, is 40.4 mₑ. At the edge's own wavevector, the next band of its spin lies 0.02 eV higher. Among the states within 0.1 eV of the edge, that vertical distance falls to zero.", "Holes: 0.88 mₑ along c, 33.3 normal to the bc plane and 66 along b, with a harmonic mean of 2.54. Their density-of-states mass, with all bands and valleys, is 7.69 mₑ. At the edge's own wavevector, the next band of its spin lies 0.04 eV lower. Among the states within 0.1 eV of the edge, that vertical distance falls to zero.", "The magnetic cell is twice as large as the crystal's primitive cell. That folds the bands, so the next band can be the same one, brought from another wavevector."], "on_the_method": {"known_error": "We have no test on magnets or on bands as narrow as its electrons', whose masses depend strongly on the functional and the U, and whose real carriers often hop as small polarons."}}, "run_times": {"this_property": ["r²SCAN+U single point with band energies, 6 runs (32 atoms, 120 k-points, spin-polarised): from 46 s (bands at 1 k-point) to 3.8 min (bands at 320 k-points) on 16 vCPUs (AMD EPYC), summing to 14 min.", "BoltzTraP2, band interpolation and Boltzmann transport (32 atoms, 20 bands, 562 irreducible k-points): 8 s on 4 vCPUs (AMD EPYC).", "Together these used 3.7 vCPU-hours."]}}